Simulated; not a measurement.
{"formula": "CsCuO2", "space_group": "Cmcm", "property": "refractive index and optical absorption", "method": {"name": "r²SCAN by independent particles, moved to HSE06's gap, without excitons, local fields, phonons or spin–orbit coupling", "program": "dft"}, "notes": ["The onsets share the error of HSE06's gap. In our one test on a compound with trivalent Cu, Ag or Au, the mixed-valent AgO, HSE06's gap was a few tenths of an eV narrower than the measured one, though it often overstates other metals' gaps between d levels.", "Coordinates of k are in the reciprocal axes of the conventional cell.", "The remaining notes are on the crystal's structure and ground state.", "In our tests on oxides and fluorides of Cu or Ag that is beyond divalent, the gap in r²SCAN was typically 45 to 65% narrower than HSE06's, which may itself be too wide."], "caution": "Some of these results are doubtful; see the notes after them.", "structure": {"cell": {"a": 5.32, "b": 12.168, "c": 5.418}, "sites": [["Cs", "4c", 0, 0.1847, 0.25], ["Cu", "4c", 0, 0.4983, 0.25], ["O", "8f", 0, 0.4002, -0.0032]], "relaxed_in": "r²SCAN", "starting_structure": "a measured one from the Crystallography Open Database"}, "values": {"refractive_index_at_long_wavelengths": 1.86, "electronic_permittivity": 3.46, "refractive_index_at_589_nm": 1.94, "refractive_index_at_589_nm_by_polarisation": {"along a": 1.61, "along b": 1.96, "along c": 2.2}, "birefringence_at_long_wavelengths": 0.486, "birefringence_at_589_nm": 0.593, "abbe_number": 14, "onset_of_direct_absorption_at_1_per_μm_eV": 3.43, "onset_above_band_gap_eV": 0.41, "onset_of_direct_absorption_at_10_per_μm_eV": 4.29, "direct_absorption_at_589_nm_per_μm": 0, "efficiency_of_an_ideal_solar_cell_0.5_μm_thick_by_direct_absorption_percent": 1.2}, "ground_state": {"method": "r²SCAN", "program": "dft", "energy_above_hull_meV_per_atom": 0, "magnetic_order": "none"}, "notes_on_the_results": {"notes": ["The shift to HSE06's gap, of 1.64 eV, is probably set by d or f levels. It would then be false for the other transitions, and this spectrum far from the real one.", "Every transition is moved up by 1.64 eV, which makes the least direct gap 3.29 eV, as in HSE06. The band gap in HSE06 is 3.02 eV, and without phonons nothing is absorbed between the two.", "The transition across r²SCAN's least direct gap, at a point near k = (0, 0, 0.33), is forbidden or nearly so: its Kane energy 2|p|²/m is under 0.01 eV. The first transition at that point whose mean Kane energy is 1 eV or more lies 1.24 eV higher.", "Some polarisation reaches 1 per μm at 3.38 eV, and at 3.56 eV all of them do, a spread of 0.18 eV. By axis, it is first reached at 3.44 eV along a, 3.38 eV along b and 3.56 eV along c. In between, the strongest absorption falls back to 1.9 per μm, at 3.47 eV.", "Up to 10 eV, the mean ε₂, smoothed, has peaks of 8.4 at 4.5 eV, 2.5 at 6.7 eV, 2.4 at 7.9 eV and 2.0 at 9.3 eV.", "Sunlight (AM1.5G) offers 1.8 mA/cm² above the band gap of 3.02 eV, of which a film 500 nm thick on a mirror, with no reflection at its front, absorbs 0.5 by direct transitions. With only the radiative loss of a perfect absorber with that gap, a film's efficiency would be 1.2%. That is as uncertain as the absorption near the edge.", "The shift exceeds the gap that it corrects, so the strength of the absorption near the edge is uncertain.", "If this gap lies between the filled and the empty d levels of Cu, HSE06 may overstate it, since in pyrite it sets such levels over 1 eV farther apart than GW does (Zhang and Jiang, 2021, Front. Chem. 9, 747972). The onsets would then be too high, and the index too low.", "In hindsight, the test on AgO probably shows no error of HSE06's."], "on_the_method": {"known_error": "In our test on pyrite, in which so large a shift was set by d levels, this method put the edge of absorption over 1 eV too high."}}, "run_times": {"this_property": ["HSE06 single point with band energies (8 atoms, 90 k-points, bands at 6 k-points): 22 s on 16 vCPUs (AMD EPYC).", "r²SCAN single point with independent-particle optics, 2 runs (8 atoms, 120 k-points): 8 s (1 k-point for the optics, 14 empty bands) and 1.9 min (34 empty bands) on 4 vCPUs (AMD EPYC).", "Together these used 14 vCPU-minutes."]}}